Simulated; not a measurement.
{"formula": "KNa4CuO2S", "space_group": "P4/mmm", "property": "band gap", "method": {"name": "HSE06, without phonons or spin–orbit coupling, but for the values that name the coupling", "program": "dft", "known_error": "In our tests on 80 compounds of Cu or Ag, HSE06 missed the measured gap by 0.35 eV on average, and was usually too narrow."}, "notes": ["The remaining notes are on the crystal's structure and ground state.", "r²SCAN binds monovalent Cu in oxides too weakly against divalent Cu and the metal, by about 0.1 eV for each Cu atom in our test against measurement. So it makes Cu₂O unstable against CuO and Cu, though the real one is stable."], "structure": {"cell": {"a": 4.547, "c": 8.668}, "sites": [["K", "1a", 0, 0, 0], ["Na", "4i", 0, 0.5, 0.2484], ["Cu", "1b", 0, 0, 0.5], ["O", "2g", 0, 0, 0.2945], ["S", "1c", 0.5, 0.5, 0]], "relaxed_in": "r²SCAN", "starting_structure": "a calculated one from the Open Quantum Materials Database"}, "values": {"band_gap_eV": 3.1, "gap_type": "indirect", "valence_top_at": "Z", "conduction_bottom_at": "Γ", "least_direct_gap_eV": 3.26, "least_direct_gap_at": "Γ", "band_gap_with_spin_orbit_eV": 3.06}, "ground_state": {"method": "r²SCAN", "program": "dft", "energy_above_hull_meV_per_atom": 24, "band_gap_eV": 2.01, "magnetic_order": "none"}, "notes_on_the_results": {"notes": ["The gap with spin–orbit coupling is HSE06's, less the 0.04 eV that the coupling takes from the gap in r²SCAN on this structure."]}, "run_times": {"this_property": ["HSE06 single point with band energies (9 atoms, 75 k-points, bands at 5 k-points): 16 s on 16 vCPUs (Intel Xeon).", "r²SCAN+SOC single point with band energies (9 atoms, 75 k-points, with a search for the band edges over many further k-points): 10 s on 16 vCPUs (Intel Xeon).", "Together these used 6.9 vCPU-minutes.", "Of these, the runs added for a study of the band edges with spin–orbit coupling (methods run: r²SCAN+SOC) used 2.7 vCPU-minutes.", "A calculation may also rest on runs that weren't added for it."]}}